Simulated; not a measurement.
{"material": "amorphous SiO₂/largely crystalline HfO₂ with an oxide layer of 50% Ac and 50% Hg", "family": "dipole layers between amorphous silica and largely crystalline hafnia", "design": {"dopant": "Hg", "codopant": "Ac", "share": 50}, "added_cations_1e14_per_cm2": {"Ac": 3.63, "Hg": 3.63}, "method": "Learned potentials made this structure. NEP89 quenched the two films, and PET-MAD relaxed them, and then, with every mass set to 25 u, melted the middle of the stack at 5000 K, held it at 3200 K for 4.5 ps, cooled it to 1400 K in 9 ps and then to 100 K, and relaxed it. r²SCAN at 500 eV (PAW, Γ point, dipole correction) then relaxed it for up to 12 steps, towards 0.12 eV/Å. Atoms tagged 0 stayed where the potentials put them, and those tagged 2 moved as one body. The undoped stacks' and crystalline oxides' values were calculated beforehand in the DFT code, with the same PAW files. A threshold shift is the vacuum step of a blank, which is the same stack with a layer of HfO₂, less this stack's.", "check_against_measurements": "This method missed its check: for six elements, differences between mean shifts were 0.32 V off, where 0.25 was allowed and predicting no change gives 0.44. That supports a large change's direction, and not its size. The other quantities are unchecked. No measured shift was compared for Ac. No measured shift was compared for Hg.", "limits": "There is no silicon channel, gate metal or fixed charge, and the layer was put at the interface by hand. The potentials have no explicit long-range electrostatics. PET-MAD's energies favour large dipoles more than r²SCAN's do, so it probably exaggerates differences between layers. The slab's free faces can set its gap. The melt's height is fixed by an assumed volume for each oxide, which the added thickness mostly repeats.", "note": "This is one small glass. Its step scatters from glass to glass by 0.6 to 1.2 V, depending on the layer, so only the mean of many is a prediction. A state's shares are as the DFT code divides it among the atoms, and another division would give other shares.", "zero_of_the_shifts": "The blank only adds HfO₂ to HfO₂, which should shift nothing, yet its vacuum step lies 0.26 ± 0.05 V from that of the stack with no layer, for an unknown cause. So the zero of these shifts is unsure by about that much, and those from the blank were mostly more negative than the measured ones.", "r2SCAN": {"vacuum_step_hafnia_less_silica_eV": -2.433, "slab_gap_eV": 1.978, "highest_filled_state_shares": {"O": 0.88, "Si": 0.02, "Hf": 0.02, "Ac": 0.01, "Hg": 0.07}, "lowest_empty_state_shares": {"O": 0.95, "Si": 0.0, "Hf": 0.04, "Ac": 0.0, "Hg": 0.01}, "threshold_shift_V": 0.863, "largest_force_left_eV_per_angstrom": 1.225, "dopants": {"Ac": {"effective_coordination_number": 6.41, "oxygen_bond_angstrom": 2.602, "share_of_its_oxygens_on_Si": 0.38, "share_of_its_oxygens_on_Hf": 0.67}, "Hg": {"effective_coordination_number": 2.83, "oxygen_bond_angstrom": 2.228, "share_of_its_oxygens_on_Si": 0.58, "share_of_its_oxygens_on_Hf": 0.42}}, "Si_O_Si_bridges": 44, "oxygens_on_one_Si": 9, "O_O_bonds": 1}, "structure_from_the_learned_potentials": {"cell_angstrom": [10.5, 10.5, 30.0], "elements": "O Si Si O O Si Si O O Si O O O O O O Si Si O O O O O Si O O O O O Si O O Si Si Si O O O O O Si O Si O O Si O Si O O O O O O Si Si Si O Si O Si O O O O O Si Si Si O O O O O O O Hf O O Hf Hf O Hf O Hf O O Hf O O O Hf O O Hf O Hf O O Hf O O O O Hf O O O Hf Hf O O O Hf O Hf O Hf O O O Hf O Hf O Hf O O O Hf O O Hf O O Hf O Hf O O O Hf O O O Ac O O Hg O Ac O O O O O Hg Ac O Hg Ac Hg", "tags": "011101101001001000001100111100000101100011010011010001100011010011011000122121121211212112122221111211222212211222212111211221121211122122112122111111111111111111", "positions_angstrom": [[3.617, 1.126, 7.617], [0.068, 2.231, 11.954], [8.039, 0.715, 12.12], [8.008, 0.792, 10.499], [2.63, 7.328, 5.791], [7.128, 5.699, 11.792], [2.884, 1.157, 11.564], [6.095, 4.151, 6.028], [6.646, 4.336, 12.501], [1.507, 3.139, 6.414], [9.418, 0.23, 6.245], [2.042, 8.277, 10.267], [2.141, 4.634, 6.175], [0.182, 6.115, 6.237], [5.93, 2.994, 10.478], [10.441, 2.784, 6.081], [6.279, 2.517, 6.218], [1.749, 6.162, 6.567], [7.219, 9.412, 7.096], [8.988, 1.961, 8.168], [1.661, 1.948, 12.267], [7.758, 9.67, 12.604], [2.459, 2.173, 5.517], [8.832, 9.543, 7.197], [10.29, 3.661, 12.554], [4.441, 8.393, 11.301], [4.427, 6.666, 15.55], [2.411, 7.639, 12.917], [9.32, 8.074, 6.801], [2.61, 7.685, 8.886], [4.846, 8.746, 6.558], [6.202, 2.205, 7.817], [6.778, 5.261, 7.018], [8.538, 8.198, 12.525], [9.443, 6.507, 7.173], [10.364, 1.687, 10.37], [6.835, 1.704, 12.669], [1.699, 2.822, 8.008], [9.465, 6.393, 8.804], [7.808, 2.2, 5.766], [10.404, 7.392, 17.226], [5.913, 6.285, 10.884], [3.26, 8.761, 6.334], [0.44, 6.136, 11.117], [5.09, 1.649, 5.501], [9.194, 1.832, 6.543], [2.597, 10.118, 12.006], [2.83, 8.542, 11.673], [9.324, 9.931, 8.696], [8.418, 5.403, 10.9], [3.969, 6.852, 9.2], [2.619, 8.9, 7.812], [6.53, 4.688, 8.518], [9.535, 1.1, 12.714], [5.726, 2.909, 12.129], [3.077, 2.262, 8.644], [6.088, 8.315, 7.464], [6.265, 6.781, 6.973], [9.566, 6.47, 10.416], [2.791, 1.469, 9.994], [3.602, 1.123, 5.987], [4.436, 1.491, 11.952], [8.343, 5.433, 6.674], [1.749, 6.509, 8.174], [9.002, 7.933, 10.983], [7.497, 6.928, 12.862], [5.746, 3.326, 8.895], [9.232, 0.947, 9.428], [5.131, 7.465, 10.154], [5.972, 8.356, 9.096], [3.092, 10.142, 5.484], [4.138, 3.494, 8.745], [9.592, 0.851, 16.354], [0.272, 7.854, 22.492], [0.321, 9.605, 24.447], [9.267, 6.308, 20.462], [1.687, 9.603, 22.972], [6.761, 9.651, 20.912], [6.783, 2.614, 20.867], [6.936, 2.596, 22.991], [0.038, 7.802, 20.446], [5.524, 0.851, 22.502], [3.091, 2.739, 15.389], [2.791, 9.107, 17.163], [9.528, 4.347, 24.083], [1.534, 9.35, 20.846], [8.38, 9.601, 24.513], [0.2, 4.546, 20.325], [3.79, 4.53, 19.316], [8.047, 4.346, 22.704], [6.416, 4.434, 18.631], [6.936, 6.097, 22.991], [3.122, 9.601, 24.507], [8.382, 6.101, 24.513], [1.687, 2.602, 22.97], [7.085, 0.679, 18.51], [5.733, 8.005, 20.217], [9.701, 9.603, 19.791], [4.844, 1.98, 18.56], [6.939, 9.598, 22.986], [9.916, 1.496, 18.889], [7.031, 7.64, 18.812], [5.566, 2.597, 24.463], [5.52, 4.346, 22.504], [1.686, 6.103, 22.972], [2.802, 7.854, 22.688], [9.129, 4.107, 19.233], [8.05, 7.848, 22.699], [9.526, 7.849, 24.082], [5.398, 4.093, 20.411], [6.462, 6.008, 20.798], [5.522, 7.842, 22.504], [8.38, 2.596, 24.516], [9.528, 0.85, 24.081], [5.566, 6.095, 24.463], [2.818, 9.1, 19.158], [0.27, 4.352, 22.491], [5.78, 0.947, 20.175], [4.522, 9.826, 19.815], [2.406, 2.525, 17.205], [0.323, 2.602, 24.448], [2.863, 2.714, 19.198], [4.168, 2.436, 20.808], [4.269, 4.35, 24.085], [5.565, 9.599, 24.454], [6.003, 2.939, 17.15], [1.346, 6.196, 20.874], [2.804, 0.851, 22.686], [1.283, 4.29, 18.689], [4.269, 7.85, 24.085], [3.947, 7.424, 19.323], [2.144, 0.661, 19.211], [0.514, 0.707, 20.324], [2.8, 4.355, 22.689], [0.322, 6.101, 24.449], [8.863, 10.496, 18.053], [0.275, 0.856, 22.491], [4.27, 0.849, 24.083], [4.54, 4.073, 16.418], [1.256, 2.668, 20.779], [8.053, 0.849, 22.696], [7.885, 5.801, 19.014], [3.123, 2.602, 24.499], [3.123, 6.104, 24.504], [0.935, 7.637, 18.58], [3.004, 5.87, 17.418], [9.712, 8.846, 16.982], [5.036, 1.634, 15.735], [4.738, 5.179, 14.208], [0.868, 6.964, 16.012], [0.43, 9.953, 14.962], [2.176, 1.022, 14.918], [4.544, 3.386, 13.258], [9.313, 6.242, 17.568], [7.791, 3.251, 16.495], [1.963, 4.329, 15.026], [4.028, 0.096, 16.609], [0.766, 5.82, 13.403], [9.763, 8.19, 13.563], [5.177, 0.151, 13.551], [10.025, 3.224, 17.035], [4.733, 8.411, 14.571]]}, "structure_after_r2SCAN": {"cell_angstrom": [10.5, 10.5, 30.0], "elements": "O Si Si O O Si Si O O Si O O O O O O Si Si O O O O O Si O O O O O Si O O Si Si Si O O O O O Si O Si O O Si O Si O O O O O O Si Si Si O Si O Si O O O O O Si Si Si O O O O O O O Hf O O Hf Hf O Hf O Hf O O Hf O O O Hf O O Hf O Hf O O Hf O O O O Hf O O O Hf Hf O O O Hf O Hf O Hf O O O Hf O Hf O Hf O O O Hf O O Hf O O Hf O Hf O O O Hf O O O Ac O O Hg O Ac O O O O O Hg Ac O Hg Ac Hg", "tags": "011101101001001000001100111100000101100011010011010001100011010011011000122121121211212112122221111211222212211222212111211221121211122122112122111111111111111111", "positions_angstrom": [[3.617, 1.126, 7.617], [0.138, 2.124, 11.888], [8.152, 0.63, 12.103], [8.068, 0.779, 10.494], [2.63, 7.328, 5.791], [7.151, 5.642, 11.724], [2.945, 1.103, 11.544], [6.095, 4.151, 6.028], [6.716, 4.262, 12.492], [1.507, 3.139, 6.414], [9.418, 0.23, 6.245], [2.019, 8.233, 10.271], [2.141, 4.634, 6.175], [0.182, 6.115, 6.237], [5.95, 2.943, 10.479], [10.441, 2.784, 6.081], [6.279, 2.517, 6.218], [1.749, 6.162, 6.567], [7.219, 9.412, 7.096], [8.988, 1.961, 8.168], [1.754, 1.962, 12.245], [7.88, 9.578, 12.567], [2.459, 2.173, 5.517], [8.832, 9.543, 7.197], [10.275, 3.532, 12.502], [4.415, 8.278, 11.325], [5.241, 6.319, 15.755], [2.307, 7.756, 12.98], [9.32, 8.074, 6.801], [2.61, 7.685, 8.886], [4.846, 8.746, 6.558], [6.202, 2.205, 7.817], [6.778, 5.261, 7.018], [8.593, 8.089, 12.47], [9.443, 6.507, 7.173], [10.464, 1.609, 10.313], [6.95, 1.599, 12.661], [1.699, 2.822, 8.008], [9.465, 6.393, 8.804], [7.808, 2.2, 5.766], [10.53, 7.116, 16.8], [5.937, 6.211, 10.818], [3.26, 8.761, 6.334], [0.519, 6.029, 10.984], [5.09, 1.649, 5.501], [9.194, 1.832, 6.543], [2.548, 10.084, 11.935], [2.81, 8.502, 11.657], [9.324, 9.931, 8.696], [8.47, 5.32, 10.898], [3.969, 6.852, 9.2], [2.619, 8.9, 7.812], [6.53, 4.688, 8.518], [9.669, 0.966, 12.652], [5.79, 2.684, 12.103], [3.077, 2.262, 8.644], [6.088, 8.315, 7.464], [6.265, 6.781, 6.973], [9.609, 6.39, 10.382], [2.841, 1.47, 9.998], [3.602, 1.123, 5.987], [4.546, 1.253, 11.899], [8.343, 5.433, 6.674], [1.749, 6.509, 8.174], [9.03, 7.84, 10.934], [7.476, 6.877, 12.804], [5.746, 3.326, 8.895], [9.266, 0.932, 9.4], [5.149, 7.426, 10.132], [5.972, 8.356, 9.096], [3.092, 10.142, 5.484], [4.138, 3.494, 8.745], [9.803, 0.575, 15.895], [0.321, 7.45, 22.019], [0.369, 9.201, 23.973], [9.292, 5.959, 19.925], [1.735, 9.199, 22.498], [6.935, 9.211, 20.412], [6.841, 2.211, 20.417], [6.984, 2.192, 22.517], [0.09, 7.446, 19.976], [5.573, 0.447, 22.028], [3.425, 2.556, 14.955], [2.707, 8.834, 16.722], [9.576, 3.943, 23.609], [1.607, 8.965, 20.373], [8.428, 9.197, 24.039], [0.197, 4.19, 19.864], [3.808, 4.131, 19.037], [8.095, 3.942, 22.23], [6.551, 4.025, 18.197], [6.984, 5.693, 22.517], [3.171, 9.197, 24.033], [8.43, 5.696, 24.039], [1.735, 2.198, 22.496], [7.176, 0.62, 17.918], [5.782, 7.584, 19.718], [9.778, 9.271, 19.296], [4.816, 1.776, 18.521], [6.987, 9.194, 22.512], [10.059, 1.196, 18.411], [7.042, 7.255, 18.298], [5.614, 2.192, 23.989], [5.568, 3.942, 22.03], [1.734, 5.699, 22.498], [2.85, 7.449, 22.214], [9.205, 3.764, 18.656], [8.099, 7.444, 22.225], [9.574, 7.445, 23.608], [5.536, 3.783, 19.901], [6.51, 5.617, 20.3], [5.57, 7.438, 22.03], [8.429, 2.192, 24.042], [9.576, 0.446, 23.608], [5.615, 5.691, 23.989], [2.9, 8.8, 18.702], [0.319, 3.948, 22.017], [6.073, 0.428, 19.758], [4.694, 9.482, 19.286], [2.476, 2.148, 16.779], [0.371, 2.198, 23.974], [2.698, 2.432, 18.638], [4.361, 1.792, 20.015], [4.317, 3.946, 23.611], [5.614, 9.195, 23.98], [6.376, 2.401, 16.845], [1.35, 5.803, 20.411], [2.852, 0.447, 22.212], [1.32, 3.964, 18.232], [4.317, 7.445, 23.611], [4.004, 7.1, 18.862], [2.232, 0.322, 18.801], [0.565, 0.327, 19.865], [2.848, 3.951, 22.215], [0.37, 5.696, 23.975], [9.037, 10.254, 17.486], [0.323, 0.452, 22.017], [4.319, 0.445, 23.609], [4.755, 3.609, 16.215], [1.304, 2.311, 20.313], [8.101, 0.445, 22.222], [8.003, 5.455, 18.428], [3.172, 2.198, 24.025], [3.172, 5.7, 24.03], [1.025, 7.272, 18.162], [3.19, 5.527, 16.954], [9.846, 8.565, 16.581], [5.314, 1.202, 15.577], [5.981, 4.834, 14.497], [1.048, 6.755, 15.609], [0.924, 9.486, 14.566], [2.721, 0.717, 14.516], [4.708, 3.175, 13.261], [9.41, 5.955, 17.027], [7.875, 3.072, 15.936], [2.16, 4.095, 14.897], [4.098, -0.241, 16.265], [0.892, 5.616, 13.239], [9.835, 7.938, 13.476], [5.198, -0.332, 13.303], [10.283, 2.941, 16.412], [5.364, 8.044, 14.634]]}, "run_times": ["melt and quench of 2 cells with the learned potential PET-MAD, 64 runs (162 atoms): 2,187 to 12,971 s each on 4 vCPUs (AMD EPYC, Intel Xeon).", "r²SCAN relaxation, 117 runs (162 atoms): 395 to 4,771 s each on 16 vCPUs (AMD EPYC, Intel Xeon).", "HSE06 single point (162 atoms): 1,364 s on 16 vCPUs (AMD EPYC)."]}